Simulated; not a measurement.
{"formula": "AgRe2O8", "space_group": "P-1", "property": "electric field gradients and quadrupole couplings", "method": {"name": "r²SCAN+rVV10", "program": "dft", "known_error": "In our tests on 74 crystals, none a known magnet or with a U, 83 quadrupole couplings lay typically 10% from the measured ones, but small ones can be far off, and in four salts with nearly degenerate d orbitals Fe's Mössbauer splittings were mostly 1.6 to 3 times too large."}, "notes": ["The gradients are for atoms at rest. Vzz is the tensor's principal value of largest size. A coupling is the size of eQVzz/h, for the isotope's tabulated quadrupole moment Q (Stone, IAEA, INDC(NDS)-0833, 2021). A site's number counts its element's sites in the structure's order. The gradients are calculated with harder PAW data than usual, which can change the gradients at elements other than Re by about a tenth.", "Spin–orbit coupling is left out, which can move the gradients at and beside Re. In our tests it moved some heavy elements' by next to nothing, and Bi's in Bi₂Se₃ by over half.", "The gradients are those of the magnetic state, whose order, uneven filling of the orbitals or slight distortion can give a site a gradient or an asymmetry that the structure's symmetry forbids. Where it makes a site's atoms differ, the largest is given. An NQR line leaves out the hyperfine field of that order, which would split it.", "The remaining notes are on the crystal's structure and ground state.", "Without a U, the gap in r²SCAN+rVV10 of a compound with moments on an open d shell can be several times too narrow.", "r²SCAN+rVV10 can choose the wrong magnetic order, or give one to a crystal that really has none."], "caution": "Some of these results are doubtful; see the notes after them.", "values": {"sites": {"Ag": {"Vzz_1e21_V_per_m2": -12.5, "asymmetry": 0.07}, "Re": {"Vzz_1e21_V_per_m2": 4.68, "asymmetry": 0.84, "Vzz_axis": "at 90° to its shortest bond (to O)", "isotope": "187Re", "quadrupole_coupling_size_MHz": 220, "highest_NQR_line_MHz": 59.6}, "O1": {"Vzz_1e21_V_per_m2": 5.59, "asymmetry": 0.63, "isotope": "17O", "quadrupole_coupling_size_MHz": 3.46, "highest_NQR_line_MHz": 0.973}, "O2": {"Vzz_1e21_V_per_m2": 6.29, "asymmetry": 0.56, "isotope": "17O", "quadrupole_coupling_size_MHz": 3.9, "highest_NQR_line_MHz": 1.11}, "O3": {"Vzz_1e21_V_per_m2": 1.78, "asymmetry": 0.51, "isotope": "17O", "quadrupole_coupling_size_MHz": 1.1, "highest_NQR_line_MHz": 0.315}, "O4": {"Vzz_1e21_V_per_m2": -3.09, "asymmetry": 0.64, "isotope": "17O", "quadrupole_coupling_size_MHz": 1.91, "highest_NQR_line_MHz": 0.536}}}, "structure": {"cell": {"a": 5.206, "b": 5.287, "c": 7.301, "alpha": 93.55, "beta": 91.26, "gamma": 115.86}, "sites": [["Ag", "1a", 0, 0, 0], ["Re", "2i", 0.3276, 0.6652, 0.2631], ["O", "2i", 0.0403, 0.3517, 0.174], ["O", "2i", 0.3042, 0.957, 0.1764], ["O", "2i", 0.3236, 0.6893, 0.4963], ["O", "2i", 0.3551, 0.3325, 0.7996]], "relaxed_in": "r²SCAN+rVV10", "starting_structure": "a calculated one, made by putting other elements into a structure from the Materials Project or the Crystallography Open Database and relaxing it with the learned potential PET-OMat"}, "ground_state": {"method": "r²SCAN+rVV10", "program": "dft", "energy_above_hull_meV_per_atom": 59, "magnetic_order": "ferromagnetic", "kind_of_order_is_decided_in_this_method": false}, "notes_on_the_results": {"notes": ["By Löwdin's projections, Re's d orbitals hold 4.58 electrons, and dxy + dx²−y² − (dxz + dyz)/2 − dz² is +0.02, with z along the axis of Vzz. These counts move charge from anions to cations, so they compare only between sites with like neighbours, and to about 0.03 electron. A positive imbalance makes Vzz more positive, but uneven p orbitals, which aren't counted, often outweigh it.", "Where the asymmetry is near 1, Vzz's sign and axis say little.", "The remaining notes are on the crystal's structure and ground state.", "The crystal's relaxation began in space group P-3 with 11 atoms in the primitive cell, and didn't keep that symmetry.", "The magnetic order is undecided, since the lowest states are too close to rank with confidence."]}, "run_times": {"this_property": ["r²SCAN+rVV10 single point with electric field gradients (11 atoms, 245 k-points, spin-polarised, 800 eV cutoff): 82 s on 16 vCPUs (Intel Xeon).", "r²SCAN+rVV10 single point (11 atoms, 245 k-points, spin-polarised): 39 s on 16 vCPUs (Intel Xeon).", "Together these used 32 vCPU-minutes."]}}